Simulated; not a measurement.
{"material": "RuAl(110) on BaF₂(111) (fluorite structure)", "family": "metal films on oxides and halides", "design": {"metal": "RuAl(110)", "substrate": "BaF2(111)"}, "interface": "RuAl(110) on BaF₂(111) (fluorite structure)", "metal_structure": "caesium chloride", "model": "A clean film on a clean face, at 0 K. It is strained to a common cell with at least six of its atoms to a layer, and never to a smaller one or a multiple of that, even where the two lattices match, so it usually meets the face at many different sites. The work of adhesion is the work to part them, or twice the metal's surface energy if that is less. The contact angle follows from it by the Young–Dupré equation.", "method": "r²SCAN+rVV10 with PAW at 450 eV, in the DFT code. The learned potential PET-MAD searched for the face's reconstruction and the film's placing, and DFT relaxed the lowest that it found, with the ceramic's lower half held and the film's outer layers rigid. There is no dipole correction. Each material's crystal and surface energy, and an insulator's band edges, were calculated once beforehand, and aren't among this design's timed runs.", "check_against_measurements": {"summary": "The work of adhesion was compared with published wetting, mostly read at second hand (Harding 1970, Ogino 1973, Li 1992, Gladkikh 2015, and others). Nearly all is of liquid drops, whose works were divided by 0.78, the median ratio of the liquids' measured tensions to the calculated surface energies. On 46 pairs, changes were 0.73 J/m² off, against 0.84 for predicting none, but changes of substrate alone were no better than predicting none, and Fe, Co and Ni on silica came out about 1 J/m² too low. So the least change is supported only for a change of metal. A single contact angle, fitted to all pairs, does better, at 0.60. Pairs that reacted in the laboratory were left out, though some are allowed here, such as Ti on MgO. The angle was not scored, and the height and the barrier are unchecked. Three pairs that were found later, on Y₂O₃ and BaTiO₃, were missed by 0.4 to 0.6 J/m², and leave those figures nearly as they are. Only 16 of the listed crystals were compared, so the rest are unchecked, as are films of Sb, Bi and compounds.", "properties": {"work of adhesion": {"bar": "missed, with an error in a change of 0.73 J/m² where at most 0.45 was allowed, and 73% of signs right where 80% were needed", "least_change_taken_as_resolved": "0.8 J/m²"}}, "failed": {"a work of adhesion's change between two substrates": "an error in a change of 0.68 J/m², against a bar of 0.45 and 0.60 for predicting no change"}}, "warnings": ["The film is perfectly ordered, and none of its elements is let gather at a face. Its contact angle is only formal."], "work_of_adhesion_J_per_m2": 0.57, "work_to_part_J_per_m2": 0.57, "work_to_part_before_sides_relax_J_per_m2": 0.81, "work_to_part_by_PET_MAD_J_per_m2": 0.48, "given_back_as_sides_relax_J_per_m2": {"film": 0.1, "ceramic": 0.14}, "contact_angle_degrees": 142, "metal_surface_energy_J_per_m2": 2.7, "ceramic_surface_energy_mean_of_both_faces_J_per_m2": 0.43, "first_layer_above_highest_ceramic_atom_angstrom": 1.97, "first_layer_to_nearest_ceramic_atom": {"Al–F": {"least_angstrom": 1.91, "mean_angstrom": 2.84, "film_atoms": 5, "film_atoms_near_the_least": 2, "near_means_within_angstrom": 0.35}, "Al–Ba": {"least_angstrom": 3.42, "mean_angstrom": 3.74, "film_atoms": 5, "film_atoms_near_the_least": 2, "near_means_within_angstrom": 0.35}, "Ru–F": {"least_angstrom": 2.32, "mean_angstrom": 3.01, "film_atoms": 5, "film_atoms_near_the_least": 1, "near_means_within_angstrom": 0.35}, "Ru–Ba": {"least_angstrom": 3.23, "mean_angstrom": 3.71, "film_atoms": 5, "film_atoms_near_the_least": 2, "near_means_within_angstrom": 0.35}}, "in_the_top_angstrom_of_a_cell_of_the_bare_face": "1 F and 1 Ba", "area_angstrom2": 65.8, "film_principal_strains": [0.0348, 0.0139], "angle_as_laid_between_film_shortest_in_plane_bond_and_face_shortest_repeat_degrees": 25.3, "k_mesh": [6, 2, 1], "electron_barrier_with_HSE06_edges_eV": 2.75, "ceramic_HSE06_gap_on_its_mesh_eV": 8.87, "barrier_range_over_the_middle_atoms_eV": 0.29, "barrier_definition": "The bulk's HSE06 conduction edge, lined up on the electrostatic potential at the slab's middle atoms, less the slab's r²SCAN+rVV10 Fermi level. The range is the span of those atoms' line-ups. That span is between single sites of a thin, relaxed slab, and isn't the mean's error. In 173 test designs the innermost atoms alone moved the mean by at most about 0.25 eV.", "bulk_HSE06_and_r2SCAN_edges_seconds_on_16_CPUs": 5, "crystals": ["RuAl is indexed in Pm-3m, with a = 2.977 Å, as DFT relaxed it. It started from the Crystallography Open Database's entry 1527371, which PET-MAD relaxed first."], "structure_relaxed_by_PET_MAD": {"cell_angstrom": [[4.357, 0.0, 0.0], [0.0, 15.093, 0.0], [0.0, 0.0, 28.441]], "elements": ["F", "F", "F", "F", "Ba", "Ba", "Ba", "Ba", "F", "F", "F", "F", "F", "F", "F", "F", "Ba", "Ba", "Ba", "Ba", "F", "F", "F", "F", "F", "F", "F", "F", "Ba", "Ba", "Ba", "Ba", "F", "F", "F", "F", "Al", "Al", "Al", "Al", "Al", "Ru", "Ru", "Ru", "Ru", "Ru", "Al", "Al", "Al", "Al", "Al", "Ru", "Ru", "Ru", "Ru", "Ru", "Al", "Al", "Al", "Al", "Al", "Ru", "Ru", "Ru", "Ru", "Ru", "Al", "Al", "Al", "Al", "Al", "Ru", "Ru", "Ru", "Ru", "Ru"], "positions_angstrom": [[0.006, 10.062, 5.5], [2.184, 13.835, 5.5], [0.006, 2.515, 5.5], [2.184, 6.288, 5.5], [2.18, 8.804, 6.322], [0.002, 12.577, 6.322], [2.18, 1.257, 6.322], [0.002, 5.03, 6.322], [0.006, 7.547, 7.232], [2.184, 11.32, 7.232], [0.006, 0.0, 7.232], [2.184, 3.774, 7.232], [2.18, 8.805, 8.972], [0.002, 12.578, 8.972], [2.18, 1.259, 8.972], [0.002, 5.032, 8.972], [0.0, 7.546, 9.886], [2.178, 11.319, 9.886], [0.0, 0.0, 9.886], [2.178, 3.773, 9.886], [0.004, 10.049, 10.816], [2.182, 13.837, 10.836], [0.006, 2.539, 10.904], [2.182, 6.281, 10.862], [0.005, 7.578, 12.656], [2.184, 11.262, 12.56], [0.005, 15.13, 12.663], [2.186, 3.729, 12.726], [0.005, 10.08, 13.446], [2.183, 13.761, 13.446], [0.009, 2.521, 13.597], [2.184, 6.262, 13.477], [2.186, 9.239, 14.792], [0.007, 12.478, 14.246], [2.178, 1.071, 14.687], [0.006, 5.123, 14.327], [6.549, 9.922, 16.592], [6.55, 12.942, 16.851], [6.546, 15.978, 16.569], [6.548, 19.01, 16.782], [6.55, 21.937, 16.853], [4.37, 8.373, 16.745], [4.37, 11.56, 16.65], [4.369, 14.438, 16.785], [4.368, 17.502, 16.798], [4.37, 20.463, 16.586], [4.368, 9.951, 18.713], [4.369, 12.922, 18.786], [4.369, 15.961, 18.784], [4.369, 19.016, 18.768], [4.369, 21.98, 18.754], [6.547, 8.441, 18.745], [6.546, 11.407, 18.78], [6.547, 14.486, 18.782], [6.547, 17.454, 18.758], [6.548, 20.478, 18.821], [6.547, 9.923, 20.836], [6.547, 12.942, 20.836], [6.547, 15.96, 20.836], [6.547, 18.979, 20.836], [6.547, 21.997, 20.836], [4.369, 8.414, 20.836], [4.369, 11.433, 20.836], [4.369, 14.451, 20.836], [4.369, 17.47, 20.836], [4.369, 20.488, 20.836], [4.369, 9.923, 22.941], [4.369, 12.942, 22.941], [4.369, 15.96, 22.941], [4.369, 18.979, 22.941], [4.369, 21.997, 22.941], [6.547, 8.414, 22.941], [6.547, 11.433, 22.941], [6.547, 14.451, 22.941], [6.547, 17.47, 22.941], [6.547, 20.488, 22.941]]}, "structure_relaxed_by_DFT": {"cell_angstrom": [[4.357, 0.0, 0.0], [0.0, 15.093, 0.0], [0.0, 0.0, 28.441]], "elements": ["F", "F", "F", "F", "Ba", "Ba", "Ba", "Ba", "F", "F", "F", "F", "F", "F", "F", "F", "Ba", "Ba", "Ba", "Ba", "F", "F", "F", "F", "F", "F", "F", "F", "Ba", "Ba", "Ba", "Ba", "F", "F", "F", "F", "Al", "Al", "Al", "Al", "Al", "Ru", "Ru", "Ru", "Ru", "Ru", "Al", "Al", "Al", "Al", "Al", "Ru", "Ru", "Ru", "Ru", "Ru", "Al", "Al", "Al", "Al", "Al", "Ru", "Ru", "Ru", "Ru", "Ru", "Al", "Al", "Al", "Al", "Al", "Ru", "Ru", "Ru", "Ru", "Ru"], "positions_angstrom": [[0.006, 10.062, 5.5], [2.184, 13.835, 5.5], [0.006, 2.515, 5.5], [2.184, 6.288, 5.5], [2.18, 8.804, 6.322], [0.002, 12.577, 6.322], [2.18, 1.257, 6.322], [0.002, 5.03, 6.322], [0.006, 7.547, 7.232], [2.184, 11.32, 7.232], [0.006, 0.0, 7.232], [2.184, 3.774, 7.232], [2.18, 8.805, 8.972], [0.002, 12.578, 8.972], [2.18, 1.259, 8.972], [0.002, 5.032, 8.972], [0.0, 7.546, 9.886], [2.178, 11.319, 9.886], [0.0, 0.0, 9.886], [2.178, 3.773, 9.886], [0.002, 10.049, 10.781], [2.18, 13.84, 10.768], [0.002, 2.56, 10.858], [2.18, 6.289, 10.837], [0.004, 7.619, 12.604], [2.183, 11.27, 12.5], [0.004, 15.214, 12.554], [2.184, 3.766, 12.667], [0.005, 10.144, 13.432], [2.182, 13.804, 13.375], [0.006, 2.555, 13.575], [2.183, 6.311, 13.465], [2.185, 9.283, 14.746], [0.004, 12.609, 13.977], [2.184, 1.092, 14.622], [0.006, 5.144, 14.262], [6.546, 9.905, 16.572], [6.547, 12.931, 16.818], [6.546, 15.965, 16.52], [6.546, 18.985, 16.772], [6.546, 21.926, 16.844], [4.367, 8.366, 16.759], [4.368, 11.492, 16.714], [4.368, 14.421, 16.763], [4.367, 17.466, 16.802], [4.368, 20.449, 16.569], [4.368, 9.931, 18.748], [4.368, 12.925, 18.802], [4.368, 15.935, 18.794], [4.368, 19.004, 18.772], [4.368, 21.955, 18.761], [6.546, 8.429, 18.744], [6.546, 11.397, 18.772], [6.546, 14.474, 18.767], [6.546, 17.433, 18.746], [6.546, 20.459, 18.803], [6.546, 9.912, 20.829], [6.546, 12.931, 20.829], [6.546, 15.949, 20.829], [6.546, 18.968, 20.829], [6.546, 21.986, 20.829], [4.368, 8.403, 20.829], [4.368, 11.421, 20.829], [4.368, 14.44, 20.829], [4.368, 17.458, 20.829], [4.368, 20.477, 20.829], [4.368, 9.912, 22.934], [4.368, 12.931, 22.934], [4.368, 15.949, 22.934], [4.368, 18.968, 22.934], [4.368, 21.986, 22.934], [6.546, 8.403, 22.934], [6.546, 11.421, 22.934], [6.546, 14.44, 22.934], [6.546, 17.458, 22.934], [6.546, 20.477, 22.934]]}, "notes_on_the_results": {"warnings": ["The ceramic's top, from which the height is taken, is at its highest F, and 0.50 Å above the bare face's. Of the atoms in its outer 1 Å, 2 of 4 F have risen by 0.39 to 0.50 Å, 1 of 4 Ba has risen by 0.14 Å and 1 of 4 F has sunk by 0.26 Å. The rest have kept their heights within 0.1 Å."]}, "run_times": ["search of a film's placings with PET-MAD (76 atoms): 53 s on 16 vCPUs (Intel Xeon).", "r²SCAN+rVV10 relaxation of a slab, 5 runs (36 to 76 atoms): 32 to 188 s each on 16 vCPUs (AMD EPYC, Intel Xeon).", "r²SCAN+rVV10 levels of a slab (76 atoms): 37 s on 16 vCPUs (Intel Xeon)."]}